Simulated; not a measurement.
{"formula": "CaMgGe2O6", "space_group": "C2/c", "property": "refractive index and optical absorption", "method": {"name": "r²SCAN by independent particles, moved to HSE06's gap, without excitons, local fields, phonons or spin–orbit coupling", "program": "dft", "known_error": "In our tests on 54 crystals with direct gaps over 1.2 eV, it missed the refractive index measured below the gap by 3% on average, while Abbe numbers were about a quarter too high, and absorption near the edge was often only half the measured."}, "notes": ["The remaining notes are on the crystal's structure and ground state.", "The gap in r²SCAN is typically 20 to 30% too narrow, by our tests."], "values": {"refractive_index_at_long_wavelengths": 1.75, "electronic_permittivity": 3.07, "refractive_index_at_589_nm": 1.77, "refractive_index_at_589_nm_by_polarisation": {"at 22° from c": 1.75, "along b": 1.77, "at 37° from a": 1.8}, "birefringence_at_long_wavelengths": 0.047, "birefringence_at_589_nm": 0.048, "abbe_number": 51, "onset_of_direct_absorption_at_1_per_μm_eV": 5.37, "onset_above_band_gap_eV": 0.2, "onset_of_direct_absorption_at_10_per_μm_eV": 6.19, "direct_absorption_at_589_nm_per_μm": 0, "efficiency_of_an_ideal_solar_cell_0.5_μm_thick_by_direct_absorption_percent": 0.0}, "structure": {"cell": {"a": 10.124, "b": 8.948, "c": 5.431, "beta": 105.26}, "sites": [["Ca", "4e", 0, 0.1948, 0.25], ["Mg", "4e", 0, 0.5886, 0.25], ["Ge", "8f", 0.2157, 0.0991, 0.7726], ["O", "8f", 0.1081, 0.4088, 0.1333], ["O", "8f", 0.1356, 0.2633, 0.6591], ["O", "8f", 0.1411, 0.0286, 0.0144]], "relaxed_in": "r²SCAN", "starting_structure": "a calculated one from the Materials Cloud three-dimensional crystals database, as copied in the data set Massive Atomic Diversity"}, "ground_state": {"method": "r²SCAN", "program": "dft", "energy_above_hull_meV_per_atom": 0, "magnetic_order": "none"}, "notes_on_the_results": {"notes": ["Every transition is moved up by 1.12 eV, which makes the least direct gap 5.30 eV, as in HSE06. The band gap in HSE06 is 5.17 eV, and without phonons nothing is absorbed between the two.", "The transition across r²SCAN's least direct gap, at Γ, is allowed: its Kane energy 2|p|²/m is 1.7 eV, as a mean over polarisations.", "Some polarisation reaches 1 per μm at 5.30 eV, and at 5.54 eV all of them do, a spread of 0.24 eV.", "Up to 12 eV, the mean ε₂, smoothed, has a peak of 2.9 at 9.0 eV.", "The onsets share the error of HSE06's gap. In our tests on crystals other than halides to which it gave 4 to 6 eV, HSE06 missed 14 measured band gaps by 0.4 eV on average, nearly always too narrow, and 28 edges of absorption by as much, either way."]}, "run_times": {"this_property": ["HSE06 single point with band energies (20 atoms, 30 k-points, bands at 1 k-point): 42 s on 16 vCPUs (AMD EPYC).", "r²SCAN single point with independent-particle optics, 2 runs (20 atoms, 75 k-points): 27 s (1 k-point for the optics, 43 empty bands) and 5.7 min (65 empty bands) on 4 vCPUs.", "Together these used 36 vCPU-minutes."]}}